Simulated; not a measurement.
{"formula": "BaSrIr2N2", "space_group": "P-4m2", "property": "orbital make-up of the electronic states", "method": {"name": "r²SCAN, with Löwdin's projections of the states", "program": "our DFT code", "known_error": "In our tests on 61 crystals, our DFT code and VASP agreed within 0.05 eV on a centre and 1 point on a share nine times in ten, but another choice of orbitals often changes a share by 10 to 60% of itself, and typically moves a centre by 0.1 eV, or by 0.3 for an early metal's d and 0.7 for a metal's p."}, "notes": ["Our DFT code projects the states on free atoms' orbitals, made orthogonal by Löwdin's method, and our own script averages over energy, so counts and shares are approximate.", "A shell's centre is the mean energy of the middle 80% of its filled states, over all its element's atoms, and its marks are the means around their 10% and 90% points. Its count includes its share of the bonds, so a formally empty shell has one too.", "What a shell has below the lowest energy that is counted, as in the 2s bands of N, O and F, is left out, so its count can be short.", "Energies are from the Fermi level, and states are counted down to −12 eV, or −17 for Ba 5p. A shell may have gaps between its marks, so its centre is a mean and needn't be a level. Weight in a distant band can pull a mark far out, and the centre too.", "Densities of states are of both spins, and are converged to about 5%, except beside narrow peaks and in dips. Those at the Fermi level are averaged over about 0.1 eV, so beside a steep edge they take in its tail.", "The rest of the states lies in shells that aren't named, such as most elements' outer s, or in no orbital, as between the atoms. Most metals' empty p shells aren't projected on, so their neighbours' counts and shares take in part of that weight.", "The empty d shells of Ba and Sr are projected on for the shares, and not for the counts.", "The d shells of Ba and Sr are wide enough to take in part of the neighbours' states, so their weight at the Fermi level can be too high.", "These states are calculated without spin–orbit coupling, which would split Ba 5p and Ir 5d."], "structure": {"cell": {"a": 3.765, "c": 8.302}, "sites": [["Ba", "1a", 0, 0, 0], ["Sr", "1d", 0, 0, 0.5], ["Ir", "2f", 0.5, 0.5, 0.2654], ["N", "2g", 0, 0.5, 0.2654]], "relaxed_in": "r²SCAN", "starting_structure": "a calculated one from the Open Quantum Materials Database"}, "values": {"filled_shells": {"Ba 5p": {"electrons_per_atom": 6.0, "centre_eV": -13.17, "lower_mark_eV": -13.9, "upper_mark_eV": -12.4}, "Ir 5d": {"electrons_per_atom": 7.7, "centre_eV": -2.45, "lower_mark_eV": -5.6, "upper_mark_eV": -1.0}, "N 2p": {"electrons_per_atom": 4.2, "centre_eV": -4.69, "lower_mark_eV": -7.2, "upper_mark_eV": -2.0}}, "states_at_the_fermi_level_per_eV_per_atom": 0.3, "mean_states_per_eV_per_atom_in_ranges_from_the_fermi_level": {"−1.5 to 0 eV": 0.53, "−0.3 to 0 eV": 0.29, "0 to 0.3 eV": 0.29, "0 to 1.5 eV": 0.27}, "shares_at_the_fermi_level_percent": {"Ir 5d": 47, "N 2p": 22, "Ba 5d": 13, "Sr 4d": 10, "the rest": 7}, "states_at_the_fermi_level_per_eV_per_atom_of_its_element": {"Ba 5d": 0.24, "Sr 4d": 0.19, "Ir 5d": 0.43, "N 2p": 0.2}}, "ground_state": {"method": "r²SCAN", "program": "our DFT code", "energy_above_hull_meV_per_atom": 20, "magnetic_order": "none"}, "notes_on_the_results": {"notes": ["Within 1.5 eV of the Fermi level the density of states, per eV and atom and averaged over about 0.1 eV, is highest (1.35) at the lower end of that range. Within 1.5 eV of the Fermi level it is lowest (0.23) at +1.25 eV."]}, "run_times": {"this_property": ["Our DFT code, r²SCAN single point with density of states, 2 runs (6 atoms, 500 k-points, 2,312-point k-mesh for the density of states): 42 to 47 s each on 4 vCPUs (AMD EPYC).", "Of these, the runs added for the analysis of the shells (methods run: r²SCAN) used 2.8 vCPU-minutes.", "Of these, the runs added for the analysis of the Fermi level (methods run: r²SCAN) used 3.1 vCPU-minutes.", "A calculation may also rest on runs that weren't added for it."]}}